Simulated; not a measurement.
{"material": "amorphous SiO₂/largely crystalline HfO₂ with an oxide layer of 75% Dy and 25% Sm", "family": "dipole layers between amorphous silica and largely crystalline hafnia", "design": {"dopant": "Dy", "codopant": "Sm", "share": 25}, "added_cations_1e14_per_cm2": {"Dy": 5.44, "Sm": 1.81}, "method": "Learned potentials made this structure. NEP89 quenched the two films, and PET-MAD relaxed them, and then, with every mass set to 25 u, melted the middle of the stack at 5000 K, held it at 3200 K for 4.5 ps, cooled it to 1400 K in 9 ps and then to 100 K, and relaxed it. r²SCAN in our DFT code at 500 eV (PAW, Γ point, dipole correction) then relaxed it for up to 12 steps, towards 0.12 eV/Å. Atoms tagged 0 stayed where the potentials put them, and those tagged 2 moved as one body. The undoped stacks' and crystalline oxides' values were calculated beforehand in our DFT code, with the same PAW files. A threshold shift is the vacuum step of a blank, which is the same stack with a layer of HfO₂, less this stack's. The learned potential is poor for open 4f shells, so it melted Y in place of Dy, and only the DFT relaxation tells the two apart. There Dy is trivalent, with its 4f electrons held in the core, so their levels are left out of the gap. The learned potential is poor for open 4f shells, so it melted Y in place of Sm, and only the DFT relaxation tells the two apart. There Sm is trivalent, with its 4f electrons held in the core, so their levels are left out of the gap.", "check_against_measurements": "This method missed its check: for six elements, differences between mean shifts were 0.32 V off, where 0.25 was allowed and predicting no change gives 0.44. That supports a large change's direction, and not its size. The other quantities are unchecked. Measured with Dy alone, in other stacks: about −0.25 V from a 1 nm cap, of which an unknown share reached the interface (Van Elshocht et al., Journal of Vacuum Science and Technology B 27, 209, 2009). No measured shift was compared for Sm.", "limits": "There is no silicon channel, gate metal or fixed charge, and the layer was put at the interface by hand. The potentials have no explicit long-range electrostatics. PET-MAD's energies favour large dipoles more than r²SCAN's do, so it probably exaggerates differences between layers. The slab's free faces can set its gap. The melt's height is fixed by an assumed volume for each oxide, which the added thickness mostly repeats.", "note": "This is one small glass. Its step scatters from glass to glass by 0.6 to 1.2 V, depending on the layer, so only the mean of many is a prediction. A state's shares are as our DFT code divides it among the atoms, and another division would give other shares.", "caution": "Some of these results are doubtful; see the notes after them.", "zero_of_the_shifts": "The blank only adds HfO₂ to HfO₂, which should shift nothing, yet its vacuum step lies 0.26 ± 0.05 V from that of the stack with no layer, for an unknown cause. So the zero of these shifts is unsure by about that much, and those from the blank were mostly more negative than the measured ones.", "threshold_shift_of_all_cells_V": {"mean": -0.396, "standard_error": 0.062, "cells": 128, "mean_from_the_stack_with_no_layer": -0.131}, "r2SCAN": {"vacuum_step_hafnia_less_silica_eV": -0.576, "slab_gap_eV": 3.971, "highest_filled_state_shares": {"Si": 0.0, "O": 0.95, "Hf": 0.05, "Dy": 0.0, "Sm": 0.0}, "lowest_empty_state_shares": {"Si": 0.0, "O": 0.46, "Hf": 0.54, "Dy": 0.0, "Sm": 0.0}, "threshold_shift_V": -0.797, "largest_force_left_eV_per_angstrom": 0.181, "dopants": {"Dy": {"effective_coordination_number": 5.31, "oxygen_bond_angstrom": 2.261, "share_of_its_oxygens_on_Si": 0.32, "share_of_its_oxygens_on_Hf": 0.64}, "Sm": {"effective_coordination_number": 5.63, "oxygen_bond_angstrom": 2.342, "share_of_its_oxygens_on_Si": 0.18, "share_of_its_oxygens_on_Hf": 0.73}}, "Si_O_Si_bridges": 44, "oxygens_on_one_Si": 8, "O_O_bonds": 0}, "structure_from_the_learned_potentials": {"cell_angstrom": [10.5, 10.5, 29.0], "elements": "Si Si Si O Si O Si O O O O Si Si Si Si O O Si O Si Si O O Si O Si O O Si O O Si O Si O Si Si O Si Si Si O O O O O O O O Si O O O O Si O O O O O O O O O O O O O O O O O O Hf Hf O O O O O O O O O Hf O O O O O O O O Hf O O O Hf O Hf O O Hf O Hf Hf Hf O O O Hf O O Hf Hf O O Hf O O Hf Hf O O O Hf Hf O O Hf Hf O Hf O O O O Hf Hf O O Hf O O Dy O O Dy O Dy O O Sm Dy O O O Dy Sm O Dy O O O", "tags": "10111100011101110101110110100110100001000111000001010100100100000101011121111211211122212221211122121122112222222211222211212111121121211212122111111111111111111111", "positions_angstrom": [[3.673, 5.787, 11.054], [4.583, 10.281, 6.086], [5.591, 7.909, 10.894], [0.385, 0.568, 11.788], [8.483, 9.766, 13.619], [8.251, 4.038, 10.081], [7.96, 3.932, 8.471], [3.571, 0.845, 5.328], [2.392, 4.998, 7.59], [3.498, 10.249, 12.514], [5.835, 7.053, 9.558], [7.574, 6.914, 12.911], [2.43, 1.911, 5.845], [4.165, 0.211, 11.123], [4.223, 2.992, 10.414], [3.184, 0.563, 9.858], [4.439, 0.126, 7.688], [1.588, 3.901, 11.649], [9.932, 1.533, 7.344], [9.104, 5.096, 10.984], [9.708, 10.41, 10.941], [4.468, 7.025, 11.72], [4.771, 2.489, 8.866], [3.336, 9.213, 13.812], [4.716, 4.445, 11.064], [3.667, 1.329, 8.49], [3.249, 6.197, 9.584], [2.744, 3.464, 5.416], [8.448, 7.494, 6.642], [9.791, 10.096, 14.557], [2.576, 3.254, 10.457], [3.612, 7.319, 6.373], [2.381, 5.365, 11.97], [7.721, 10.218, 5.904], [0.664, 5.128, 5.724], [2.115, 6.365, 8.421], [6.062, 6.389, 8.111], [7.31, 0.081, 14.414], [2.249, 4.91, 5.965], [8.604, 1.15, 8.198], [9.87, 1.815, 5.74], [6.946, 7.82, 11.73], [10.102, 8.961, 10.225], [9.056, 6.516, 10.214], [9.361, 3.34, 5.403], [0.924, 1.578, 5.275], [7.606, 2.42, 8.013], [9.434, 7.773, 7.92], [8.337, 8.736, 5.602], [9.968, 7.577, 9.414], [4.711, 6.505, 7.251], [4.752, 1.762, 11.395], [7.852, 10.403, 7.517], [8.51, 10.143, 12.051], [9.651, 4.77, 6.146], [9.295, 4.494, 7.719], [0.826, 6.708, 9.275], [6.132, 10.405, 5.559], [3.072, 6.178, 5.316], [0.076, 4.418, 11.241], [4.128, 8.732, 5.786], [7.008, 7.414, 7.336], [8.808, 6.131, 5.812], [6.715, 4.896, 8.101], [2.352, 7.602, 7.382], [2.402, 7.986, 13.487], [8.712, 0.802, 5.161], [4.777, 8.86, 14.549], [2.51, 1.845, 7.472], [9.037, 0.812, 9.725], [5.155, 9.47, 10.708], [1.654, 3.039, 12.965], [8.673, 1.681, 23.766], [4.417, 6.959, 19.11], [8.925, 10.354, 19.598], [2.032, 0.133, 18.846], [9.671, 2.983, 17.725], [8.643, 3.431, 21.811], [8.325, 5.487, 16.88], [10.152, 1.619, 20.129], [0.989, 8.667, 23.839], [1.329, 7.576, 16.214], [7.306, 4.215, 18.834], [1.04, 4.834, 16.522], [4.798, 5.169, 22.296], [8.677, 8.673, 23.775], [8.64, 10.42, 21.819], [4.212, 8.719, 20.164], [5.918, 3.422, 21.999], [3.428, 1.673, 23.778], [8.646, 6.931, 21.81], [4.714, 1.696, 20.151], [0.673, 6.925, 22.01], [3.809, 3.494, 19.663], [4.87, 2.728, 15.226], [9.569, 5.088, 20.01], [3.429, 8.664, 23.766], [7.387, 6.922, 23.392], [10.134, 2.443, 14.938], [10.053, 5.177, 22.297], [6.376, 6.859, 18.794], [2.028, 3.103, 18.939], [7.382, 3.426, 23.392], [3.394, 6.902, 21.818], [8.206, 6.139, 18.812], [2.096, 9.362, 20.255], [10.053, 8.672, 22.309], [3.388, 10.426, 21.821], [3.389, 3.413, 21.812], [3.427, 5.16, 23.772], [10.054, 1.674, 22.304], [0.987, 1.675, 23.834], [0.984, 5.175, 23.83], [7.385, 10.424, 23.4], [5.699, 7.358, 15.793], [9.961, 5.827, 14.663], [0.666, 3.424, 22.013], [2.138, 10.42, 23.409], [6.238, 8.67, 23.823], [0.667, 10.422, 22.026], [8.828, 3.194, 19.678], [6.533, 3.75, 17.006], [6.232, 5.173, 23.821], [5.615, 5.299, 16.12], [8.674, 5.181, 23.762], [9.639, 4.192, 15.82], [5.917, 0.66, 18.802], [7.316, 8.227, 16.258], [4.76, 3.203, 17.925], [2.137, 6.916, 23.402], [1.268, 6.42, 17.835], [3.056, 5.476, 18.271], [4.797, 1.674, 22.302], [10.429, 9.021, 20.217], [6.235, 1.679, 23.825], [2.202, 7.937, 18.851], [7.163, 9.65, 19.091], [4.805, 8.668, 22.299], [0.841, 1.723, 18.157], [5.913, 10.423, 22.015], [9.782, 0.231, 17.769], [2.137, 3.42, 23.4], [5.919, 6.919, 22.001], [4.69, 5.201, 20.222], [9.32, 7.56, 15.926], [3.354, 5.028, 14.718], [8.483, 8.068, 13.684], [1.01, 1.142, 13.832], [6.424, 6.423, 13.933], [8.702, 1.155, 16.003], [7.76, 3.308, 15.474], [2.687, 10.276, 14.883], [3.054, 3.696, 16.534], [1.643, 6.201, 14.343], [9.856, 7.125, 18.08], [7.607, 1.581, 19.642], [4.603, 0.017, 17.347], [2.768, 9.406, 17.023], [5.36, 0.638, 15.43], [4.285, 7.737, 17.155], [5.243, 4.454, 14.059], [1.842, 1.788, 16.487], [6.74, 1.502, 17.073], [8.298, 5.536, 12.356]]}, "structure_after_r2SCAN": {"cell_angstrom": [10.5, 10.5, 29.0], "elements": "Si Si Si O Si O Si O O O O Si Si Si Si O O Si O Si Si O O Si O Si O O Si O O Si O Si O Si Si O Si Si Si O O O O O O O O Si O O O O Si O O O O O O O O O O O O O O O O O O Hf Hf O O O O O O O O O Hf O O O O O O O O Hf O O O Hf O Hf O O Hf O Hf Hf Hf O O O Hf O O Hf Hf O O Hf O O Hf Hf O O O Hf Hf O O Hf Hf O Hf O O O O Hf Hf O O Hf O O Dy O O Dy O Dy O O Sm Dy O O O Dy Sm O Dy O O O", "tags": "10111100011101110101110110100110100001000111000001010100100100000101011121111211211122212221211122121122112222222211222211212111121121211212122111111111111111111111", "positions_angstrom": [[3.654, 5.79, 11.037], [4.583, 10.281, 6.086], [5.585, 7.894, 10.874], [0.468, 0.56, 11.689], [8.508, 9.664, 13.448], [8.244, 4.016, 10.066], [7.96, 3.932, 8.471], [3.571, 0.845, 5.328], [2.392, 4.998, 7.59], [3.657, 10.13, 12.477], [5.854, 7.008, 9.566], [7.561, 6.841, 12.893], [2.43, 1.911, 5.845], [4.223, 0.174, 11.078], [4.214, 2.978, 10.418], [3.2, 0.538, 9.847], [4.439, 0.126, 7.688], [1.569, 3.881, 11.62], [9.932, 1.533, 7.344], [9.092, 5.071, 10.968], [9.801, 10.389, 10.854], [4.432, 7.045, 11.687], [4.771, 2.489, 8.866], [3.288, 9.032, 13.688], [4.693, 4.439, 11.059], [3.667, 1.329, 8.49], [3.263, 6.213, 9.559], [2.744, 3.464, 5.416], [8.448, 7.494, 6.642], [9.784, 9.992, 14.431], [2.567, 3.21, 10.449], [3.612, 7.319, 6.373], [2.325, 5.364, 11.875], [7.721, 10.218, 5.904], [0.664, 5.128, 5.724], [2.115, 6.365, 8.421], [6.062, 6.389, 8.111], [7.297, -0.021, 14.152], [2.249, 4.91, 5.965], [8.604, 1.15, 8.198], [9.87, 1.815, 5.74], [6.901, 7.776, 11.753], [10.217, 8.955, 10.138], [9.068, 6.521, 10.24], [9.361, 3.34, 5.403], [0.924, 1.578, 5.275], [7.606, 2.42, 8.013], [9.434, 7.773, 7.92], [8.337, 8.736, 5.602], [9.986, 7.553, 9.403], [4.711, 6.505, 7.251], [4.768, 1.736, 11.372], [7.852, 10.403, 7.517], [8.586, 10.052, 11.897], [9.651, 4.77, 6.146], [9.295, 4.494, 7.719], [0.805, 6.639, 9.249], [6.132, 10.405, 5.559], [3.072, 6.178, 5.316], [0.052, 4.378, 11.211], [4.128, 8.732, 5.786], [7.008, 7.414, 7.336], [8.808, 6.131, 5.812], [6.715, 4.896, 8.101], [2.352, 7.602, 7.382], [2.238, 7.932, 13.273], [8.712, 0.802, 5.161], [4.628, 8.568, 14.527], [2.51, 1.845, 7.472], [9.08, 0.811, 9.693], [5.217, 9.458, 10.597], [1.65, 3.072, 12.968], [8.749, 1.511, 23.385], [4.275, 6.734, 18.878], [8.935, 10.171, 19.249], [1.998, -0.102, 18.409], [9.566, 2.764, 17.343], [8.719, 3.262, 21.43], [8.283, 5.36, 16.675], [10.192, 1.444, 19.757], [1.064, 8.497, 23.458], [1.256, 7.381, 16.118], [7.308, 4.118, 18.682], [0.899, 4.717, 16.317], [4.874, 4.999, 21.915], [8.753, 8.504, 23.394], [8.716, 10.251, 21.438], [4.261, 8.583, 19.792], [5.993, 3.253, 21.618], [3.503, 1.504, 23.397], [8.722, 6.762, 21.429], [4.732, 1.524, 19.798], [0.749, 6.756, 21.629], [3.744, 3.328, 19.317], [4.671, 2.539, 14.83], [9.756, 4.932, 19.532], [3.505, 8.495, 23.385], [7.463, 6.753, 23.011], [9.931, 2.402, 14.57], [10.129, 5.008, 21.916], [6.234, 6.678, 18.169], [2.002, 2.794, 18.573], [7.458, 3.257, 23.011], [3.47, 6.733, 21.437], [8.133, 6.06, 18.538], [2.115, 9.246, 19.913], [10.129, 8.502, 21.928], [3.464, 10.256, 21.44], [3.464, 3.244, 21.431], [3.503, 4.99, 23.391], [10.13, 1.505, 21.923], [1.062, 1.506, 23.453], [1.06, 5.005, 23.449], [7.461, 10.255, 23.019], [5.788, 7.118, 15.889], [9.918, 5.815, 14.452], [0.741, 3.255, 21.632], [2.214, 10.251, 23.028], [6.314, 8.5, 23.442], [0.742, 10.252, 21.645], [8.874, 3.035, 19.314], [6.524, 3.572, 16.88], [6.308, 5.004, 23.44], [5.551, 5.046, 15.988], [8.75, 5.012, 23.382], [9.521, 4.152, 15.49], [5.91, 0.402, 18.532], [7.364, 8.199, 16.062], [4.712, 3.034, 17.614], [2.213, 6.747, 23.022], [1.073, 6.171, 17.761], [2.869, 5.211, 18.205], [4.872, 1.504, 21.921], [10.478, 8.88, 19.866], [6.31, 1.51, 23.444], [2.165, 7.665, 18.699], [7.181, 9.403, 18.867], [4.881, 8.499, 21.918], [0.787, 1.492, 17.765], [5.988, 10.254, 21.634], [9.737, 0.02, 17.402], [2.213, 3.251, 23.02], [5.995, 6.749, 21.62], [4.784, 4.99, 19.856], [9.408, 7.656, 15.717], [3.43, 5.034, 14.461], [8.553, 7.986, 13.534], [1.006, 1.115, 13.777], [6.477, 6.345, 13.965], [8.614, 1.093, 15.739], [7.578, 3.275, 15.185], [2.637, 10.124, 14.733], [2.996, 3.558, 16.174], [1.629, 6.118, 14.2], [9.72, 7.106, 17.874], [7.65, 1.396, 19.258], [4.627, -0.282, 17.124], [2.772, 9.072, 16.731], [5.26, 0.443, 15.12], [4.096, 7.384, 16.941], [5.357, 4.313, 13.91], [1.631, 1.69, 16.027], [6.659, 1.364, 16.809], [8.218, 5.449, 12.302]]}, "notes_on_the_results": {"known_limit": "Where our DFT code holds a lanthanide's 4f shell in the core, it uses pslibrary's PAW files with an added f projector. That projector was set by agreement with VASP, so a repeat in VASP isn't wholly independent. "}, "run_times": ["melt and quench of 2 cells with the learned potential PET-MAD, 64 runs (164 atoms): 2,102 to 5,793 s each on 4 vCPUs (AMD EPYC, Intel Xeon).", "r²SCAN relaxation in our DFT code, 128 runs (164 atoms): 162 to 1,256 s each on 16 vCPUs (AMD EPYC, Intel Xeon).", "HSE06 single point in our DFT code, 4 runs (164 atoms): 432 to 1,277 s each on 16 vCPUs (AMD EPYC, Intel Xeon)."]}